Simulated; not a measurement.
{"formula": "YSc3O6", "space_group": "P2_1/m", "property": "vacancy", "of": {"defect": "Y vacancy", "charge": 0}, "method": {"name": "r²SCAN supercell, relaxed in a fixed cell", "program": "dft", "known_error": "In 25 pure metals the vacancy's energy was 0.3 eV from the measured one on average and up to 1.1 eV off, and five vacancies other than O's in compounds with a gap were 0.2 to 1.1 eV too low; no alloy or metallic compound was checked, and of magnetic compounds only two oxides, whose O vacancies were 0.3 and 0.9 eV too high."}, "notes": ["It is in a supercell of 80 atoms that repeats every 10.2 Å.", "In the compound the chemical potential of Y is at most its element's, and wherever it is lower, the vacancy costs less by as much.", "Only the neutral defect was calculated, though in a crystal with a gap a charged one may cost less.", "The remaining notes are on the crystal's structure and ground state.", "The gap in r²SCAN is typically 20 to 30% too narrow, by our tests."], "caution": "Some of these results are doubtful; see the notes after them.", "structure": {"cell": {"a": 8.65, "b": 3.183, "c": 8.791, "beta": 108.04}, "sites": [["Y", "2e", 0.0567, 0.25, 0.1948], ["Sc", "2e", 0.1676, 0.25, 0.5907], ["Sc", "2e", 0.4519, 0.25, 0.3308], ["Sc", "2e", 0.677, 0.25, 0.0091], ["O", "2e", 0.1179, 0.25, 0.9559], ["O", "2e", 0.3975, 0.25, 0.5584], ["O", "2e", 0.465, 0.25, 0.102], ["O", "2e", 0.7219, 0.25, 0.7703], ["O", "2e", 0.7949, 0.25, 0.2573], ["O", "2e", 0.9243, 0.25, 0.5924]], "relaxed_in": "r²SCAN", "starting_structure": "a calculated one from the Alexandria database"}, "values": {"formation_energy_with_its_atom_put_in_its_element_eV": 12.42, "the_same_with_no_atom_moved_eV": 14.85, "element_as": "hcp Y (space group P6_3/mmc, ferromagnetic in r²SCAN, unlike the real metal; the moments lower that metal by about 40 meV per Y atom)", "change_of_net_moment_muB": null}, "ground_state": {"method": "r²SCAN", "program": "dft", "energy_above_hull_meV_per_atom": 42, "magnetic_order": "none"}, "notes_on_the_results": {"notes": ["Relaxing moves the nearest atoms: 8 O by 0.13 to 0.33 Å outwards. The only distance that shortens by 0.4 Å or more, to under 3.6 Å, is O–Sc, from 3.23 to 2.78 Å.", "It has no moment in this cell, where both spins share an odd number of electrons equally, though a lone vacancy would have at least one unpaired. A state with 1.0 μB lies 0.37 eV lower in this cell. It was set aside, since it lies higher once each has its estimated correction for band filling. That estimate is rough for such a vacancy, so its moment is unsure. The crystal's gap in r²SCAN is 3.19 eV, and the vacancy leaves 3.0 holes in the valence band or near it. Electrons or holes crowd the band of so small a cell, and an estimate of that, 0.76 eV, has been taken off the energy. Even so, the vacancy's energy can lie 0.5 eV from a lone one's.", "Many real oxides, nitrides and halides trap a hole on one or two anions beside a cation's vacancy, and a functional without exact exchange tends to spread it. So such a vacancy's empty levels may lie much deeper in the gap, and nothing here shows that it is a shallow acceptor.", "A learned potential (PET-OMat) gave DFT its first guess. It also pushed the atoms around this vacancy to look for other minima, and the lowest that it reached in that way led DFT to a higher form. From the undistorted crystal, DFT reached the same energy. Four further starting structures for DFT had a new bond between two of the vacancy's anions. Those gave no clearly lower form. Also relaxed: the same site from a pushed guess, 0.14 eV higher, but 0.47 eV lower without our estimates for crowded bands (its largest move is O's 0.83 Å and its shortest new contact is O–O at 1.49 Å); the same site from a starting structure with bonded anions, 0.40 eV higher, but 0.37 eV lower without our estimates for crowded bands (its largest move is O's 0.76 Å and its shortest new contact is O–O at 1.50 Å); the same site from a starting structure with bonded anions, 0.49 eV higher, but 0.27 eV lower without our estimates for crowded bands (its largest move is O's 0.98 Å and its shortest new contact is O–O at 1.48 Å); the same site from a starting structure with bonded anions, 0.55 eV higher, but 0.06 eV lower without our estimates for crowded bands; the same site from a starting structure with bonded anions, 0.91 eV higher."]}, "run_times": {"this_property": ["The learned potential PET-OMat, relaxations of a supercell with a vacancy (79 atoms, 1 defect position): 56 s on 16 vCPUs (AMD EPYC).", "r²SCAN relaxation in a fixed cell, 13 runs (8 k-points): from 36 s (80 atoms, 5 steps) to 3.4 min (79 atoms, spin-polarised, 13 steps) on 16 vCPUs (AMD EPYC), summing to 19 min.", "r²SCAN single point, 16 runs (79 atoms): from 26 s (8 k-points) to 2.2 min (24 k-points, spin-polarised) on 16 vCPUs (AMD EPYC), summing to 17 min.", "r²SCAN single point, 3 runs: from 12 s (20 atoms, 32 k-points) to 2.4 min (79 atoms, 8 k-points, spin-polarised) on 4 vCPUs, summing to 2.9 min.", "Together these used 10 vCPU-hours.", "Its runs, timed or not, include those on the perfect crystal, but not any shared ones behind its element's energy."]}}